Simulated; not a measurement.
{"formula": "Ti4AuSbN2", "space_group": "P-6m2", "property": "orbital make-up of the electronic states", "method": {"name": "r²SCAN, with Löwdin's projections of the states", "program": "our DFT code", "known_error": "In our tests on 61 crystals, our DFT code and VASP agreed within 0.05 eV on a centre and 1 point on a share nine times in ten, but another choice of orbitals often changes a share by 10 to 60% of itself, and typically moves a centre by 0.1 eV, or by 0.3 for an early metal's d and 0.7 for a metal's p."}, "notes": ["Our DFT code projects the states on free atoms' orbitals, made orthogonal by Löwdin's method, and our own script averages over energy, so counts and shares are approximate.", "The values leave out spin–orbit coupling."], "caution": "The crystal's structure or ground state is in some doubt; see the notes after the results.", "structure": {"cell": {"a": 3.132, "c": 13.103}, "sites": [["Ti", "2g", 0, 0, 0.3317], ["Ti", "2h", "1/3", "2/3", 0.1668], ["Au", "1a", 0, 0, 0], ["Sb", "1d", "1/3", "2/3", 0.5], ["N", "2i", "2/3", "1/3", 0.248]], "relaxed_in": "r²SCAN", "starting_structure": "a calculated one from the Open Quantum Materials Database"}, "values": {"filled_shells": null, "shares_at_the_fermi_level_percent": null}, "ground_state": {"method": "r²SCAN", "program": "our DFT code", "energy_above_hull_meV_per_atom": 121, "magnetic_order": "ferromagnetic", "kind_of_order_is_decided_in_this_method": false}, "notes_on_the_results": {"notes": ["A run for this analysis departs from the ground state's: a moment differs by 0.33 μB. So one of the two isn't converged, or they are in different states. For that reason its figures, which follow, don't count as the crystal's values. Filled states per atom, of the shells that this analysis covers, with their centre, and in brackets their mean energies around the 10% and the 90% mark: Ti 3d, 2.8 electrons at −2.62 eV (−6.09 to −0.28); Au 5d, 9.6 electrons at −4.66 eV (−5.78 to −3.15); Sb 5s, 1.6 electrons at −10.45 eV (−13.25 to −5.14); Sb 5p, 3.4 electrons at −4.33 eV (−7.70 to −1.35); N 2p, 4.2 electrons at −5.56 eV (−6.72 to −4.50). Energies are from the Fermi level, and states are counted down to −12 eV, or −17 for Sb 5s. A shell may have gaps between its marks, and a little weight in a distant band can pull either one far out.", "A run for this analysis departs from the ground state's: a moment differs by 0.33 μB. So one of the two isn't converged, or they are in different states. For that reason its figures, which follow, don't count as the crystal's values. States at the Fermi level, per eV and per atom of each element: Ti 3d 1.507, Au 5d 0.203, Sb 5s 0.059, Sb 5p 0.564 and N 2p 0.115. So the states there are 78% Ti 3d, 3% Au 5d, 1% Sb 5s, 7% Sb 5p, 3% N 2p and 8% in other orbitals. All the states, of both spins, per eV and atom: 0.963 at the Fermi level. Below it they average 0.637 over 0.3 eV and 0.560 over 1.5 eV, and above it 0.766 and 0.735. Within 1.5 eV of the Fermi level, and averaged over about 0.1 eV, that density is highest (1.03) at +0.05 eV, and stays above half of that from −0.18 to +0.23 eV. It is lowest (0.40) at +0.30 eV.", "The remaining notes are on the crystal's structure and ground state.", "The magnetic order is undecided, since the lowest states are too close to rank with confidence. DFT often gives a metal weak moments that the real one lacks, so this one's may not be real."]}, "run_times": {"this_property": ["Our DFT code, r²SCAN single point with density of states, 3 runs (8 atoms, 2,880-point k-mesh for the density of states, spin-polarised): from 31 s (507 k-points) to 60 s (1,600 k-points) on 16 vCPUs (AMD EPYC), summing to 2.0 min."]}}